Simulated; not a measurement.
{"formula": "Mg6Cu2In", "space_group": "Immm", "property": "electric field gradients and quadrupole couplings", "method": {"name": "r²SCAN", "program": "dft", "known_error": "In our tests on 74 crystals, 83 quadrupole couplings of various elements lay typically 10% from the measured ones, and within 25% four times in five, though small ones can be far off."}, "notes": ["The gradients are for atoms at rest. Vzz is the tensor's principal value of largest size. A coupling is the size of eQVzz/h, for the isotope's tabulated quadrupole moment Q (Stone, IAEA, INDC(NDS)-0833, 2021). A site's number counts its element's sites in the structure's order.", "Spin–orbit coupling is left out, which can move the gradients at and beside In. In our tests it moved some heavy elements' by next to nothing, and Bi's in Bi₂Se₃ by over half."], "structure": {"cell": {"a": 8.296, "b": 8.805, "c": 9.72}, "sites": [["Mg", "8l", 0, 0.1936, 0.1697], ["Mg", "8m", 0.2953, 0, 0.2484], ["Mg", "8n", 0.312, 0.2891, 0], ["Cu", "4e", 0.1619, 0, 0], ["Cu", "4i", 0, 0, 0.3761], ["In", "2b", 0, 0.5, 0.5], ["In", "2d", 0.5, 0, 0.5]], "relaxed_in": "r²SCAN", "starting_structure": "a calculated one from the Alexandria database"}, "values": {"sites": {"Mg1": {"Vzz_1e21_V_per_m2": -0.36, "asymmetry": 0.09, "isotope": "25Mg", "quadrupole_coupling_size_MHz": 1.74, "highest_NQR_line_MHz": 0.521}, "Mg2": {"Vzz_1e21_V_per_m2": 1.17, "asymmetry": 0.06, "isotope": "25Mg", "quadrupole_coupling_size_MHz": 5.61, "highest_NQR_line_MHz": 1.68}, "Mg3": {"Vzz_1e21_V_per_m2": -1.68, "asymmetry": 0.19, "isotope": "25Mg", "quadrupole_coupling_size_MHz": 8.08, "highest_NQR_line_MHz": 2.41}, "Cu1": {"Vzz_1e21_V_per_m2": 2.4, "asymmetry": 0.11, "Vzz_axis": "along c", "isotope": "63Cu", "quadrupole_coupling_size_MHz": 12.8, "highest_NQR_line_MHz": 6.41}, "Cu2": {"Vzz_1e21_V_per_m2": -1.85, "asymmetry": 0.41, "Vzz_axis": "along c (towards a neighbouring Cu)", "isotope": "63Cu", "quadrupole_coupling_size_MHz": 9.87, "highest_NQR_line_MHz": 5.07}, "In1": {"Vzz_1e21_V_per_m2": 5.41, "asymmetry": 0.23, "isotope": "115In", "quadrupole_coupling_size_MHz": 101, "highest_NQR_line_MHz": 16.8}, "In2": {"Vzz_1e21_V_per_m2": -4.68, "asymmetry": 0.68, "isotope": "115In", "quadrupole_coupling_size_MHz": 87.3, "highest_NQR_line_MHz": 14.0}}}, "ground_state": {"method": "r²SCAN", "program": "dft", "energy_above_hull_meV_per_atom": 22, "magnetic_order": "none"}, "notes_on_the_results": {"notes": ["By Löwdin's projections, Cu1's d orbitals hold 9.85 electrons, and dxy + dx²−y² − (dxz + dyz)/2 − dz² is −0.02, with z along the axis of Vzz; Cu2's d orbitals hold 9.86 electrons, and dxy + dx²−y² − (dxz + dyz)/2 − dz² is +0.01, with z along the axis of Vzz. These counts move charge from anions to cations, so they compare only between sites with like neighbours, and to about 0.03 electron. A positive imbalance makes Vzz more positive, but uneven p orbitals, which aren't counted, often outweigh it.", "At Mg1, Mg2, Mg3, In1 and In2, a coarser mesh of k-points may change the gradient by up to a quarter, or by 0.04 × 10²¹ V/m² where it is small."]}, "run_times": {"this_property": ["r²SCAN single point with electric field gradients, 2 runs (18 atoms): 14 s (256 k-points) and 20 s (8×8×8 k-mesh) on 16 vCPUs (AMD EPYC).", "r²SCAN single point (18 atoms, 256 k-points): 19 s on 16 vCPUs (AMD EPYC).", "Together these used 14 vCPU-minutes."]}}